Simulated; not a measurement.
{"formula": "Au5SnGe", "space_group": "P4/mmm", "property": "electric field gradients and quadrupole couplings", "method": {"name": "r²SCAN", "program": "dft", "known_error": "These runs use's own PAW data, which differ from the ground state's."}, "notes": ["The gradients are for atoms at rest. Vzz is the tensor's principal value of largest size. A coupling is the size of eQVzz/h, for the isotope's tabulated quadrupole moment Q (Stone, IAEA, INDC(NDS)-0833, 2021). A site's number counts its element's sites in the structure's order.", "Spin–orbit coupling is left out, which can move the gradients at and beside Au and Sn. In our tests it moved some heavy elements' by next to nothing, and Bi's in Bi₂Se₃ by over half."], "caution": "Some of these results are doubtful; see the notes after them.", "structure": {"cell": {"a": 4.427, "c": 6.88}, "sites": [["Au", "1a", 0, 0, 0], ["Au", "4i", 0, 0.5, 0.2855], ["Sn", "1c", 0.5, 0.5, 0], ["Ge", "1b", 0, 0, 0.5]], "relaxed_in": "r²SCAN", "starting_structure": "a calculated one from the Alexandria database"}, "values": {"sites": {"Au1": {"Vzz_1e21_V_per_m2": -3.49, "asymmetry": 0.0, "Vzz_axis": "along c", "isotope": "197Au", "quadrupole_coupling_size_MHz": 46.1, "highest_NQR_line_MHz": 23.1}, "Au2": {"Vzz_1e21_V_per_m2": 4.55, "asymmetry": 0.41, "Vzz_axis": "at right angles to c", "isotope": "197Au", "quadrupole_coupling_size_MHz": 60.2, "highest_NQR_line_MHz": 30.9}, "Sn": {"Vzz_1e21_V_per_m2": -5.53, "asymmetry": 0.0}, "Ge": {"Vzz_1e21_V_per_m2": 6.85, "asymmetry": 0.0, "isotope": "73Ge", "quadrupole_coupling_size_MHz": 32.5, "highest_NQR_line_MHz": 5.41}}}, "ground_state": {"method": "r²SCAN", "program": "dft", "energy_above_hull_meV_per_atom": 97, "magnetic_order": "none"}, "notes_on_the_results": {"notes": ["By Löwdin's projections in the DFT code, Au1's d orbitals hold 9.74 electrons, and dxy + dx²−y² − (dxz + dyz)/2 − dz² is −0.01, with z along the axis of Vzz; Au2's d orbitals hold 9.70 electrons, and dxy + dx²−y² − (dxz + dyz)/2 − dz² is −0.07, with z along the axis of Vzz. These counts move charge from anions to cations, so they compare only between sites with like neighbours, and to about 0.03 electron. A positive imbalance makes Vzz more positive, but uneven p orbitals, which aren't counted, often outweigh it.", "The gradient at Au1 and Au2 is less sure than the known error says. Those of linear gold(I) were 11 to 38% too small, and those of square-planar gold(III) up to 1.9 mm/s off, most of all where the measured one is near zero.", "At Sn and Ge, a coarser mesh of k-points may change the gradient by up to a quarter, or by 0.04 × 10²¹ V/m² where it is small."]}, "run_times": {"this_property": ["r²SCAN single point with electric field gradients (7 atoms, 2,904 k-points): 74 s on 4 vCPUs (Intel Xeon).", "r²SCAN single point with electric field gradients on a coarser k-mesh as a check (7 atoms, 1,400 k-points): 61 s on 4 vCPUs (Intel Xeon).", "r²SCAN single point (7 atoms, 640 k-points): 20 s on 4 vCPUs (AMD EPYC).", "Together these used 10 vCPU-minutes."]}}